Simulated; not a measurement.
{"formula": "K2Pd3PtSe6", "space_group": "R-3m", "property": "relaxed structure and formation energy", "method": {"name": "r²SCAN+rVV10", "program": "dft"}, "notes": ["A learned potential took the relaxation's first steps, and DFT finished it. No distortion of lower symmetry was looked for, except any that an order of spins or orbitals brings, so the crystal may be unstable against one.", "The values with spin–orbit coupling rest on a further run, with no atom moved. All the others leave it out.", "The hull is built from a list of measured and predicted phases of these elements, in the same method. Most of those were relaxed by a learned potential and then loosely by DFT, which in a few left the potential's cell as it was.", "In our tests the cohesive energies of 22 transition metals missed by 0.4 eV per atom on average, and a compound carries its elements' errors in proportion.", "The formation energy is relative to bcc K, fcc Pd (ferromagnetic in r²SCAN+rVV10, unlike the real metal; the moments lower that metal by about 10 meV per Pd atom), fcc Pt and trigonal Se.", "Our list of phases has no other structure of this formula, so none was compared.", "The gap in r²SCAN+rVV10 is typically 20 to 30% too narrow, by our tests.", "With spin–orbit coupling a gap in r²SCAN+rVV10 is usually too narrow, so it needn't be nearer the real one than the gap without."], "values": {"formation_energy_eV_per_atom": -0.705, "energy_above_hull_meV_per_atom": 0, "cohesive_energy_eV_per_atom": 3.83, "band_gap_eV": 1.16, "gap_is_direct": true, "least_direct_gap_eV": 1.16, "density_g_per_cm3": 5.97, "volume_Å3_per_atom": 24.72, "magnetic_order": "none", "formation_energy_with_spin_orbit_eV_per_atom": -0.7, "band_gap_with_spin_orbit_eV": 1.04, "least_direct_gap_with_spin_orbit_eV": 1.04, "dimensions_of_bonding": 3, "is_polar": false, "nearest_neighbours_Å": {"Pd–Se": 2.46, "Pt–Se": 2.51, "K–Pd": 3.32}, "neighbours": {"K": "3 Pd at 3.32 Å, 9 Se (3 at 3.35 and 6 at 3.86 Å) and 1 Pt at 3.86 Å [3 more Se at 4.38 Å]", "Pd": "4 Se at 2.46 Å and 2 K at 3.32 Å [PdSe₄ square, angles 87 to 93°]", "Pt": "6 Se at 2.51 Å [PtSe₆ octahedron, angles 84 to 96°]", "Se": "2 Pd at 2.46 Å, 1 Pt at 2.51 Å and 3 K (1 at 3.35 and 2 at 3.86 Å)"}, "shortest_distances_of_other_pairs_Å": {"Pd–Pd": 3.65, "Pd–Pt": 3.65}, "lowest_mixture_of_other_formulas": [{"formula": "K2Pd3Se4", "space_group": "Fddd", "share_of_atoms": 0.75, "formation_energy_eV_per_atom": -0.787, "structure_is_from": "the Materials Project"}, {"formula": "PtSe2", "space_group": "P-3m1", "share_of_atoms": 0.25, "formation_energy_eV_per_atom": -0.443, "structure_is_from": "the Materials Project"}], "energy_above_that_mixture_meV_per_atom": -5}, "structure": {"cell": {"a": 7.302, "c": 19.274}, "sites": [["K", "6c", 0, 0, 0.2997], ["Pd", "9d", 0.5, 0, 0.5], ["Pt", "3b", 0, 0, 0.5], ["Se", "18h", 0.1633, 0.8367, 0.0993]], "relaxed_in": "r²SCAN+rVV10", "before_relaxation": {"source": "a calculated one from the Open Quantum Materials Database", "space_group": "R-3m", "cell": {"a": 7.472, "c": 19.701}, "sites": [["K", "6c", 0, 0, 0.3013], ["Pd", "9d", 0.5, 0, 0.5], ["Pt", "3b", 0, 0, 0.5], ["Se", "18h", 0.1627, 0.8373, 0.1025]]}}, "notes_on_the_results": {"notes": ["Through its 4 Se, Pd shares edges with 2 Pt, and corners with 4 Pd (Pd–Se–Pd 96°). Through its 6 Se, Pt shares edges with 6 Pd. That count leaves out K.", "The relaxed crystal is itself among the listed phases, one from OQMD.", "No moments survive from a start with parallel spins.", "The band gap is direct, at the zone-boundary point k = (0, 0.5, 1). Here k is in the reciprocal axes of the conventional cell."], "on_the_method": {"known_error": "On compounds with a large volume per atom in our tests, it missed measured formation enthalpies by 0.06 eV per atom and volumes by 1.7% on average. Its competing phases and elements may have used any of our builds. Put on one zero, their energies agreed within 0.13 meV per atom in nine of ten, but about one magnetic run in fifty ended in another state."}}, "run_times": {"relaxation_and_ground_state": ["The learned potential PET-MAD, first guess at the structure, which DFT may not use (12 atoms): 8 s on 4 vCPUs (Intel Xeon).", "r²SCAN+rVV10 single point, 3 runs (12 atoms): from 8 s (25 k-points) to 16 s (5×5×5 k-mesh) on 4 vCPUs (Intel Xeon), summing to 38 s.", "r²SCAN+rVV10 relaxation (12 atoms, 3×3×3 k-mesh, 6 steps): 25 s on 4 vCPUs (Intel Xeon).", "r²SCAN+rVV10 single point with band energies, 4 runs (12 atoms, 50 k-points): from 18 s (bands at 33 k-points) to 23 s (bands at 15 k-points) on 4 vCPUs (Intel Xeon), summing to 82 s.", "r²SCAN+rVV10+SOC single point with band energies, 2 runs (12 atoms, 25 k-points): 11 s (bands at 11 k-points) and 13 s (with a search for the band edges over many further k-points) on 16 vCPUs (Intel Xeon).", "Together these used 17 vCPU-minutes."]}}